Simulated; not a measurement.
{"formula": "Li2ZnPdF8", "space_group": "Cmmm", "property": "refractive index and optical absorption", "method": {"name": "r²SCAN by independent particles, moved to HSE06's gap, without excitons, local fields, phonons or spin–orbit coupling", "program": "dft", "known_error": "In our tests on 54 crystals with direct gaps over 1.2 eV, it missed the refractive index measured below the gap by 3% on average, while Abbe numbers were about a quarter too high, and absorption near the edge was often only half the measured."}, "notes": ["If this gap lies between the filled and the empty d levels of Pd, excitations within that shell can absorb light far below it.", "The onsets share the error of HSE06's gap. We have no test on such crystals, and in our tests on nine compounds of Pd, Pt or Ir without moments, none an oxide, fluoride or chloride, HSE06 missed the measured gap by 0.3 eV on average, either way.", "Coordinates of k are in the reciprocal axes of the conventional cell.", "The remaining notes are on the crystal's structure and ground state.", "In our tests on compounds of Rh, Ir, Pd, Pt or Au with oxygen or a halogen, the gap in r²SCAN was typically 30 to 50% narrower than HSE06's, which may itself be too wide."], "values": {"refractive_index_at_long_wavelengths": 1.67, "electronic_permittivity": 2.78, "refractive_index_at_589_nm": 1.7, "refractive_index_at_589_nm_by_polarisation": {"along a": 1.72, "along b": 1.66, "along c": 1.74}, "birefringence_at_long_wavelengths": 0.069, "birefringence_at_589_nm": 0.076, "abbe_number": 25, "onset_of_direct_absorption_at_1_per_μm_eV": 3.65, "onset_above_band_gap_eV": 0.22, "onset_of_direct_absorption_at_10_per_μm_eV": 4.63, "direct_absorption_at_589_nm_per_μm": 0, "efficiency_of_an_ideal_solar_cell_0.5_μm_thick_by_direct_absorption_percent": 0.4}, "structure": {"cell": {"a": 6.342, "b": 6.722, "c": 6.261}, "sites": [["Li", "4k", 0, 0, 0.2315], ["Zn", "2b", 0.5, 0, 0], ["Pd", "2c", 0.5, 0, 0.5], ["F", "4g", 0.2023, 0, 0], ["F", "4h", 0.1989, 0, 0.5], ["F", "8n", 0, 0.3082, 0.272]], "relaxed_in": "r²SCAN", "starting_structure": "a calculated one from the Alexandria database"}, "ground_state": {"method": "r²SCAN", "program": "dft", "energy_above_hull_meV_per_atom": 42, "magnetic_order": "none"}, "notes_on_the_results": {"notes": ["Every transition is moved up by 1.74 eV, which makes the least direct gap 3.63 eV, as in HSE06. The band gap in HSE06 is 3.43 eV, and without phonons nothing is absorbed between the two.", "The transition across r²SCAN's least direct gap, at a point near k = (0.5, 0.5, 0.25), is forbidden or nearly so: its Kane energy 2|p|²/m is under 0.01 eV. No transition at that point up to 3.0 eV higher has a mean Kane energy of 1 eV.", "Some polarisation reaches 1 per μm at 3.63 eV, and at 4.03 eV all of them do, a spread of 0.40 eV. By axis, it is first reached at 3.63 eV along a, 3.85 eV along b and 3.94 eV along c. In between, the strongest absorption falls back to 0.84 per μm, at 3.79 eV.", "Up to 11 eV, the mean ε₂, smoothed by 0.1 eV, has 5 peaks, of which the lowest in energy and the most prominent are 0.48 at 4.2 eV, 1.6 at 5.2 eV, 2.9 at 6.3 eV and 4.6 at 7.2 eV."]}, "run_times": {"this_property": ["HSE06 single point with band energies (12 atoms, 64 k-points, bands at 3 k-points): 19 s on 16 vCPUs (Intel Xeon).", "r²SCAN single point with independent-particle optics (12 atoms, 144 k-points, 72-point k-mesh for the optics, 83 bands, k·p interpolation between the k-points): 37 s on 4 vCPUs (Intel Xeon).", "r²SCAN single point with independent-particle optics (12 atoms, 144 k-points, 1 k-point for the optics, 22 empty bands): 9 s on 4 vCPUs (Intel Xeon).", "Together these used 8.1 vCPU-minutes."]}}